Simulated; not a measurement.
{"formula": "NaPu(PO4)2", "space_group": "C2/m", "property": "relaxed structure and formation energy", "method": {"name": "r²SCAN", "program": "dft", "known_error": "On compounds of Pa to Cm in our tests, with or without rVV10, it missed over 50 measured formation enthalpies by 0.07 to 0.08 eV per atom and 147 volumes by 2.2% on average."}, "notes": ["A learned potential took the relaxation's first steps, and DFT finished it. No distortion of lower symmetry was looked for, except any that an order of spins or orbitals brings, so the crystal may be unstable against one.", "The values with spin–orbit coupling rest on a further run, with no atom moved and the spins started along c. All the others leave it out. With Pa to Cm we haven't tested the coupling's effect on the formation energy against measurement, and it can differ much between functionals and between programs.", "The hull is built from a list of measured and predicted phases of these elements, in the same method. Most of those were relaxed by a learned potential and then loosely by DFT, which in a few left the potential's cell as it was.", "In our tests the cohesive energies of Th to Cm missed by up to 1 eV per atom.", "The density takes Pu's mass number as 244.", "A label such as O1 counts that element's sites, in the structure's order.", "Through its 6 O, Na shares edges with 2 Pu, and corners with 6 P. Through its 6 O, Pu shares edges with 2 Na, and corners with 6 P. Through its 4 O, P shares corners with 3 Na and 3 Pu.", "Our list of phases has no other structure of this formula, so none was compared.", "A partly filled 5f shell has several states in r²SCAN, and a calculation can end in one that is up to 0.1 eV per atom above the lowest, with another gap and another ranking of the magnetic orders.", "The moments on plutonium are the spins alone, without the orbital moment, which opposes the spin and is usually as large or larger. The real moments on plutonium, and their order, may be quite different, or they may vanish.", "Plutonium has no stable isotope, so this crystal is radioactive.", "r²SCAN can choose the wrong magnetic order, or give one to a crystal that really has none."], "caution": "Some of these results are doubtful; see the notes after them.", "values": {"formation_energy_eV_per_atom": -2.546, "energy_above_hull_meV_per_atom": 86, "cohesive_energy_eV_per_atom": 5.36, "band_gap_eV": 0.84, "gap_is_direct": false, "least_direct_gap_eV": 0.93, "density_g_per_cm3": 4.39, "volume_Å3_per_atom": 14.4, "magnetic_order": "ferromagnetic", "kind_of_order_is_decided_in_this_method": false, "net_moment_μB_per_formula_unit": 3.0, "formation_energy_with_spin_orbit_eV_per_atom": -2.574, "band_gap_with_spin_orbit_eV": 0.9, "dimensions_of_bonding": 3, "is_polar": false, "nearest_neighbours_Å": {"P–O": 1.47, "Pu–O": 2.11, "Na–O": 2.27}, "neighbours": {"Na": "6 O (2 at 2.27 and 4 at 2.69 Å, the nearest two 180° apart)", "Pu": "6 O (2 at 2.11 and 4 at 2.17 Å) [PuO₆ octahedron]", "P": "4 O (1 at 1.47 and 3 at 1.57 Å)", "O1": "1 P at 1.57 Å and 1 Pu at 2.11 Å", "O2": "1 P at 1.47 Å and 1 Na at 2.27 Å", "O3": "1 P at 1.57 Å, 1 Pu at 2.17 Å and 1 Na at 2.69 Å"}, "shortest_distances_of_other_pairs_Å": {"Na–Pu": 3.73}, "lowest_mixture_of_other_formulas": [{"formula": "PuO(PO4)", "space_group": "P-1", "share_of_atoms": 0.583, "formation_energy_eV_per_atom": -2.793, "structure_is_by_analogy": true}, {"formula": "NaPO3", "space_group": "P-1", "share_of_atoms": 0.417, "formation_energy_eV_per_atom": -2.407, "structure_is_from": "the Materials Project"}], "energy_above_that_mixture_meV_per_atom": 86}, "structure": {"cell": {"a": 8.4, "b": 5.52, "c": 7.456, "beta": 91.62}, "sites": [["Na", "2a", 0, 0, 0], ["Pu", "2c", 0, 0, 0.5], ["P", "4i", 0.3494, 0, 0.2712], ["O", "4i", 0.245, 0, 0.4431], ["O", "4i", 0.2572, 0, 0.1002], ["O", "8j", 0.041, 0.2719, 0.7055]], "relaxed_in": "r²SCAN", "before_relaxation": {"source": "a calculated one from the Alexandria database", "space_group": "C2/m", "cell": {"a": 8.637, "b": 5.573, "c": 7.75, "beta": 93.32}, "sites": [["Na", "2a", 0, 0, 0], ["Pu", "2c", 0, 0, 0.5], ["P", "4i", 0.341, 0, 0.274], ["O", "4i", 0.2335, 0, 0.4336], ["O", "4i", 0.2532, 0, 0.103], ["O", "8j", 0.0517, 0.2731, 0.6975]]}}, "notes_on_the_results": {"notes": ["The formation energy is relative to bcc Na, distorted δ-Pu (not its usual form, antiferromagnetic in r²SCAN, unlike the real metal), black P (measured enthalpies usually start from red P or else from white P, which lies higher) and O₂ molecules.", "The magnetic order is undecided, since an order that lay near or below parallel spins in rougher runs has no final run on this structure.", "A distortion to a lower symmetry strains the crystal by up to 0.7% and shifts atoms by up to 0.06 Å, which is averaged out in the structure that is given.", "The band gap is indirect, from Γ to the zone-boundary point k = (0.5, 0.5, 0). Both edges of the gap belong to the majority spin. The least direct gap within one spin lies at Γ. r²SCAN puts the filled 5f levels of plutonium too high and the empty ones too low, so the real gap may be much wider than r²SCAN's, as it was by 1.5 to 2 eV in our tests of three dioxides. Here k is in the reciprocal axes of the conventional cell."]}, "run_times": {"relaxation_and_ground_state": ["The learned potential PET-OMat, first guess at the structure, which DFT may not use (12 atoms): 13 s on 4 vCPUs (Intel Xeon).", "r²SCAN single point, 8 runs (12 atoms): from 15 s (75 k-points, light settings) to 48 s (128 k-points, spin-polarised, light settings) on 4 vCPUs (Intel Xeon), summing to 4.7 min.", "r²SCAN single point, 17 runs (spin-polarised): from 11 s (12 atoms, 256 k-points) to 3.0 min (24 atoms, 128 k-points) on 16 vCPUs, summing to 12 min.", "r²SCAN relaxation, 3 runs (spin-polarised): from 12 s (12 atoms, 120 k-points, 2 steps) to 13 min (24 atoms, 128 k-points, 8 steps) on 16 vCPUs, summing to 14 min.", "r²SCAN single point with band energies, 3 runs (12 atoms, spin-polarised): from 41 s (252 k-points, bands at 379 k-points) to 88 s (252 k-points, bands at 82 k-points) on 16 vCPUs, summing to 3.5 min.", "r²SCAN+SOC single point with band energies (12 atoms, 75 k-points, bands at 18 k-points): 4.8 min on 16 vCPUs (Intel Xeon).", "Together these used 9.7 vCPU-hours."]}}